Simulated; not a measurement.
{"formula": "PdAu2F8", "space_group": "P2_1/c", "property": "refractive index and optical absorption", "method": {"name": "r²SCAN by independent particles, moved to HSE06's gap, without excitons, local fields, phonons or spin–orbit coupling", "program": "dft", "known_error": "We have no test on magnets, and in our tests on 54 other crystals with direct gaps over 1.2 eV, it missed the refractive index measured below the gap by 3% on average."}, "notes": ["In a magnet one shift for all transitions is crude, and those within an ion's own shell, which colour many such crystals, are missing. If p, d or f levels of Au form a band edge, spin–orbit coupling mixes them, which can brighten a weak or forbidden transition, though not one that parity forbids.", "Spin–orbit coupling, which is left out, may change the gap and this spectrum.", "The onsets share the error of HSE06's gap. In our one test on a magnet of a 4d or 5d metal HSE06's gap was about 2 eV wider than the measured one, and in 44 magnetic insulators of 3d metals it missed by 0.7 eV on average.", "Coordinates of k are in the reciprocal axes of the conventional cell.", "The remaining notes are on the crystal's structure and ground state.", "r²SCAN can choose the wrong magnetic order, or give one to a crystal that really has none."], "caution": "The crystal's structure or ground state is in some doubt; see the notes after the results.", "values": {"refractive_index_at_long_wavelengths": 1.84, "electronic_permittivity": 3.39, "refractive_index_at_589_nm": 1.91, "refractive_index_at_589_nm_by_polarisation": {"at 3° from a": 1.65, "nearly perpendicular to the ab plane": 2.02, "along b": 2.03}, "birefringence_at_long_wavelengths": 0.326, "birefringence_at_589_nm": 0.38, "abbe_number": 14, "onset_of_direct_absorption_at_1_per_μm_eV": 3.39, "onset_above_band_gap_eV": 0.04, "onset_of_direct_absorption_at_10_per_μm_eV": 3.58, "direct_absorption_at_589_nm_per_μm": 0, "efficiency_of_an_ideal_solar_cell_0.5_μm_thick_by_direct_absorption_percent": 1.7}, "structure": {"cell": {"a": 5.193, "b": 10.935, "c": 7.656, "beta": 133.37}, "sites": [["Pd", "2a", 0, 0, 0], ["Au", "4e", 0.2522, 0.186, 0.5172], ["F", "4e", 0.0662, 0.6027, 0.2943], ["F", "4e", 0.0681, 0.1553, 0.857], ["F", "4e", 0.4424, 0.0284, 0.6785], ["F", "4e", 0.455, 0.7293, 0.182]], "relaxed_in": "r²SCAN", "starting_structure": "a measured one from the Crystallography Open Database"}, "ground_state": {"method": "r²SCAN", "program": "dft", "energy_above_hull_meV_per_atom": 0, "magnetic_order": "antiferromagnetic"}, "notes_on_the_results": {"notes": ["Every transition is moved up by 1.63 eV, which makes the least direct gap 3.39 eV, as in HSE06. The band gap in HSE06 is 3.35 eV, and without phonons nothing is absorbed between the two.", "The transition across r²SCAN's least direct gap, at the zone-boundary point k = (0.5, 0.5, −1), is weak: its Kane energy 2|p|²/m is 0.09 eV, as a mean over polarisations. No transition at that point up to 3.0 eV higher has a mean Kane energy of 1 eV.", "The polarisations' onsets lie close together: their spread, from where one reaches 1 per μm to where all do, is 0.05 eV.", "Up to 10 eV, the mean ε₂, smoothed, has peaks of 2.4 at 3.9 eV and 4.1 at 7.8 eV.", "The remaining notes are on the crystal's structure and ground state.", "Without a U, the gap in r²SCAN of a compound with moments on an open d shell can be several times too narrow."]}, "run_times": {"this_property": ["HSE06 single point with band energies (22 atoms, 24 k-points, bands at 7 k-points, spin-polarised): 95 s on 16 vCPUs (AMD EPYC).", "r²SCAN single point with independent-particle optics, 2 runs (22 atoms, 128 k-points, spin-polarised): 64 s (1 k-point for the optics, 42 empty bands) and 17 min (78 empty bands) on 16 vCPUs (AMD EPYC).", "Together these used 5.2 vCPU-hours."]}}